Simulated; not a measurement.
{"formula": "Pd5Ga", "space_group": "C2/m", "property": "electric field gradients and quadrupole couplings", "method": {"name": "r²SCAN", "program": "our DFT code", "known_error": "In our tests on 74 crystals, 83 quadrupole couplings of various elements lay typically 10% from the measured ones, and within 25% four times in five, though small ones can be far off."}, "notes": ["The gradients are for atoms at rest. Vzz is the tensor's principal value of largest size. A coupling is the size of eQVzz/h, for the isotope's tabulated quadrupole moment Q (Stone, IAEA, INDC(NDS)-0833, 2021). A site's number counts its element's sites in the structure's order."], "caution": "Some of these results are doubtful; see the notes after them.", "values": {"sites": {"Pd1": {"Vzz_1e21_V_per_m2": 2.76, "asymmetry": 0.27, "isotope": "105Pd", "quadrupole_coupling_size_MHz": 44.0, "highest_NQR_line_MHz": 13.0}, "Pd2": {"Vzz_1e21_V_per_m2": -1.46, "asymmetry": 0.89, "isotope": "105Pd", "quadrupole_coupling_size_MHz": 23.3, "highest_NQR_line_MHz": 6.27}, "Pd3": {"Vzz_1e21_V_per_m2": -3.52, "asymmetry": 0.01, "isotope": "105Pd", "quadrupole_coupling_size_MHz": 56.2, "highest_NQR_line_MHz": 16.8}, "Ga": {"Vzz_1e21_V_per_m2": 3.44, "asymmetry": 0.83, "Vzz_axis": "at 65° to its shortest bond (to Pd)", "isotope": "69Ga", "quadrupole_coupling_size_MHz": 14.2, "highest_NQR_line_MHz": 7.89}}}, "structure": {"cell": {"a": 8.854, "b": 4.023, "c": 5.463, "beta": 114.4}, "sites": [["Pd", "2a", 0, 0, 0], ["Pd", "4i", 0.32, 0, 0.6745], ["Pd", "4i", 0.3479, 0, 0.1927], ["Ga", "2c", 0, 0, 0.5]], "relaxed_in": "r²SCAN", "starting_structure": "a calculated one from the Alexandria database"}, "ground_state": {"method": "r²SCAN", "program": "our DFT code", "energy_above_hull_meV_per_atom": 25, "magnetic_order": "none"}, "notes_on_the_results": {"notes": ["By Löwdin's projections, Ga's p orbital along the axis of Vzz holds 0.69 electrons, and the two across it 0.73 each on average. These counts move charge from anions to cations, so they compare only between sites with like neighbours, and to about 0.03 electron. In our tests an imbalance of under 0.2 electron followed the gradient poorly.", "The gradient at Pd1, Pd2 and Pd3 is what is left of large parts that cancel. In our repeats of gradients over 0.3 × 10²¹ V/m² that passed our other checks, our DFT code's and VASP's sizes differed by over a quarter at 3 of 36 sites of Pd and 12 of 55 of Pt.", "At Pd1, Pd2 and Pd3, a coarser mesh of k-points may change the gradient by up to a quarter, or by 0.04 × 10²¹ V/m² where it is small.", "Where the asymmetry is near 1, Vzz's sign and axis say little.", "The remaining notes are on the crystal's structure and ground state.", "The crystal lies 25 meV per atom above another structure of this formula, one built by analogy with a form of Pd₅Al, in space group Pnma."]}, "run_times": {"this_property": ["Our DFT code, r²SCAN single point with electric field gradients, 2 runs (6 atoms): 19 s (2,160 k-points) and 33 s (4,500 k-points) on 16 vCPUs (Intel Xeon).", "Our DFT code, r²SCAN single point (6 atoms, 972 k-points): 53 s on 4 vCPUs (Intel Xeon).", "Together these used 17 vCPU-minutes."]}}